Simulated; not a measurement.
{"formula": "La2RhAl3", "space_group": "P6_3/mmc", "property": "surface energy and work function", "of": {"face": "(0 0 0 1)", "termination": "half a plane of Rh, with La at 0.51 Å beneath it as cut"}, "method": {"name": "r²SCAN on a slab", "program": "dft", "known_error": "In our r²SCAN tests, work functions were 0.2 eV too low on average and up to 0.7 (37 faces of 16 crystals), and five elements' mean surface energies within 21% of measurement; compounds' are untested."}, "notes": ["The surface stress is rough: in our test on one face of a metal, it went from 0.8 to 1.9 N/m with the mesh and the thickness.", "The cut leaves half of one plane on each side, and a face that ends in a whole plane can have very different values.", "The cut breaks 20.6 La–Al (3.23 Å), 10.3 La–La (3.50 Å), 10.3 La–Rh (3.39 Å) and 10.3 Rh–Al (2.69 Å) bonds per nm², for the two new faces together.", "The slab is bare and stoichiometric. A learned potential (PET-OMat) chose its cut and starting positions, from which r²SCAN relaxed it. A reconstruction may have been missed, and no other thickness was tried."], "structure": {"cell": {"a": 5.802, "c": 8.734}, "sites": [["La", "4f", "1/3", "2/3", 0.0584], ["Rh", "2a", 0, 0, 0], ["Al", "6h", 0.8444, 0.6888, 0.25]], "relaxed_in": "r²SCAN", "starting_structure": "a calculated one from the Alexandria database", "slab": {"atoms": 48, "thickness_A": 17.5, "surface_cell": {"a": 5.8, "b": 10.05, "gamma": 90.0}}}, "values": {"surface_energy_J_per_m2": 1.33, "work_function_eV": 2.23, "tensile_surface_stress_averaged_over_directions_N_per_m": 2.7, "outer_atoms_move_out_from_slab_middle_A": {"Rh": -0.43}}, "ground_state": {"method": "r²SCAN", "program": "dft", "energy_above_hull_meV_per_atom": 28, "magnetic_order": "none"}, "notes_on_the_results": {"notes": ["Another cut of this face gives 1.38 J/m², as the mean of its two sides."]}, "run_times": {"this_property": ["The learned potential PET-OMat, first guess at the structure, which DFT may not use (12 atoms): 8 s on 4 vCPUs (Intel Xeon).", "The learned potential PET-OMat, screening and relaxations of candidate slabs, 3 runs (at most 112 atoms): from 35 s (1 face) to 3.4 min (12 faces) on 16 vCPUs (AMD EPYC), summing to 5.2 min.", "r²SCAN relaxation in a fixed cell, 6 runs (cell with vacuum): from 18 s (24 atoms, 49 k-points, 5 steps) to 7.8 min (72 atoms, 16 k-points, 11 steps) on 16 vCPUs, summing to 14 min.", "r²SCAN single point, 12 runs: from 7 s (12 atoms, 800 k-points) to 2.3 min (72 atoms, 30 k-points, cell with vacuum) on 16 vCPUs, summing to 10 min.", "Together these used 7.9 vCPU-hours.", "These runs were for 6 cuts of its faces together."]}}